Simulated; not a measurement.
{"material": "amorphous Y₀.₉La₀.₁O₀.₉₁N₀.₃₉ on monolayer MoS₂", "family": "amorphous insulators on monolayer channels", "design": {"channel": "MoS2", "host": "Y", "guest": "La", "share": 0.1, "nitrogen": 0.3}, "what": "one periodic stack of partly crystallised Y₀.₉La₀.₁O₀.₉₁N₀.₃₉ and monolayer MoS₂, with two interfaces", "formula": "La5Mo12Y43H8N20O46S24", "method": "A stack is periodic, with one perfect trigonal prismatic sheet of 12 formula units between the two faces of a film of the insulator. The film was melted and quenched alone by the learned potential PET-MAD, with every mass set to 25 u, and four hydrogens on each face, which extra anions balance (two H₂O in an oxide). Restraints kept it within 21 Å, the anions apart, and each hydrogen on an anion near its face. That potential, with D3's dispersion, laid the sheet on the film and set the stack's height. Then r²SCAN+rVV10 relaxed its atoms for up to about eight steps at Γ, and r²SCAN at one other k-point lined up the sheet and the film's middle by the potentials at their atoms. The insulator's edges are medians over 6 cells of the glass alone, which PET-MAD quenched and r²SCAN relaxed. They are from PBE0 with 1/ε∞ of exact exchange, in one snapshot of PET-MAD's zero-point and 300 K vibrations. The sheet is cut from the 2H crystal, as r²SCAN+rVV10 relaxes that. Its edges are the free sheet's in HSE06, each moved as spin–orbit coupling moves r²SCAN's. The code is our DFT code, but for the crystal, the spin–orbit shifts and the glass's ε∞, which are VASP's.", "check_against_measurements": {"summary": "This method failed its check, against 20 barriers for holes by photoemission on MoS₂ and WS₂ of one or more layers. A change of insulator was 1.31 eV off (root mean square), where 0.5 was allowed and predicting no change gives 1.28. The values were 1.0 eV off, and the worst, one each of TiO₂ and ZnO, 2.5 eV. Three changes of channel on silica were 0.95 eV off, against 0.57. Six conduction edges by internal photoemission were from 0.4 eV too low to 1.4 eV too high. These figures are from before hydrogen was tethered to the anions in the melt. The channel's gap, which the barrier for electrons subtracts, is unchecked, as are the density, the permittivity and the bonds.", "properties": {}}, "caveats": ["The barriers rest on the dipoles of the film's faces, which the potential and the assumed amount of hydrogen set, and the standard errors leave that out. The potential feels no long-range field, and nothing keeps a film unpolarised. So a stack's barriers are for the film's middle, between faces whose own can differ by 2 eV. An insulator that is grown on a sheet may meet it quite differently, and its screening of the sheet's gap isn't included.", "A stack has a gap if r²SCAN gives it over 0.3 eV at its one k-point. The others are averaged in, and the mean is unsound if they are the majority.", "By our own rule, a cell is partly crystallised if its cations' strongest Bragg peak is over half a perfect crystal's. Glassy ones have 0.15 to 0.4 of it, and some lie between.", "The hybrid's gaps of these glasses can miss those of real films by about 2 eV either way. Silica's is 9.9 eV against a measured 8.9 (Afanas'ev and Stesmans, 2000).", "The quick quench leaves defects in some films, such as molecules of water, or silicon with under four anions."], "this_stack": {"electron_barrier_ev": null, "hole_barrier_ev": null, "r2scan_gap_at_one_k_point_ev": 0.203}, "mean_of_all_stacks": {"electron_barrier_ev": null, "hole_barrier_ev": null, "percent_with_a_gap": 0.0}, "partly_crystallised": true, "strongest_bragg_peak_of_the_cations": 0.561, "closest_pair_across_without_hydrogen": {"atoms": "S–N", "angstrom": 2.78}, "hydrogens_on_no_anion": 0, "oxygens_with_two_or_more_hydrogens": 0, "quench_ps": 14.7, "structure_from_learned_potential": {"lattice_angstrom": [[11.0, 0.0, 0.0], [-5.5, 9.526, 0.0], [0.0, 0.0, 24.621]], "sites_fractional": [["Mo", 0.1516, 0.6613, 0.0736], ["S", 0.8196, 0.3294, 0.0104], ["S", 0.8174, 0.3282, 0.1377], ["Mo", 0.3172, 0.9962, 0.0735], ["S", 0.9854, 0.6611, 0.0103], ["S", 0.9843, 0.663, 0.1362], ["Mo", 0.1507, 0.161, 0.0738], ["S", 0.8188, 0.8286, 0.0075], ["S", 0.8152, 0.8297, 0.1316], ["Mo", 0.318, 0.4976, 0.0739], ["S", 0.9885, 0.1654, 0.0096], ["S", 0.9823, 0.1594, 0.1358], ["Mo", 0.4856, 0.8278, 0.0718], ["S", 0.1518, 0.4964, 0.0106], ["S", 0.1525, 0.4973, 0.1375], ["Mo", 0.4859, 0.3305, 0.0739], ["S", 0.1539, 0.9973, 0.0096], ["S", 0.1507, 0.9959, 0.1371], ["Mo", 0.6495, 0.66, 0.0712], ["S", 0.3178, 0.3298, 0.0131], ["S", 0.3172, 0.3304, 0.1362], ["Mo", 0.8193, 0.9976, 0.0701], ["S", 0.4825, 0.6597, 0.0084], ["S", 0.487, 0.6637, 0.1359], ["Mo", 0.6514, 0.1634, 0.0732], ["S", 0.3172, 0.8289, 0.0096], ["S", 0.3199, 0.8288, 0.1355], ["Mo", 0.8178, 0.4946, 0.0737], ["S", 0.4829, 0.1627, 0.0104], ["S", 0.4836, 0.1642, 0.1366], ["Mo", 0.9866, 0.8303, 0.0722], ["S", 0.652, 0.4927, 0.0095], ["S", 0.6527, 0.4983, 0.1363], ["Mo", 0.9859, 0.3297, 0.0742], ["S", 0.6504, 0.9981, 0.0085], ["S", 0.6552, 0.9946, 0.1335], ["Y", 0.1937, 0.8493, 0.3678], ["O", 0.8204, 0.0428, 0.2953], ["O", 0.475, 0.2225, 0.4626], ["Y", 0.988, 0.9688, 0.7449], ["Y", 0.3541, 0.7968, 0.2616], ["N", 0.5163, 0.9177, 0.4529], ["O", 0.0157, 0.9968, 0.8957], ["O", 0.3292, 0.0796, 0.3642], ["N", 0.4105, 0.4185, 0.3932], ["O", 0.1102, 0.8761, 0.6999], ["O", 0.8449, 0.4086, 0.5624], ["Y", 0.209, 0.4756, 0.4758], ["O", 0.7169, 0.4789, 0.4035], ["Y", 0.4574, 0.7487, 0.386], ["Y", 0.3236, 0.2552, 0.7103], ["O", 0.998, 0.6704, 0.613], ["Y", 0.6182, 0.6076, 0.7159], ["Y", 0.1051, 0.8776, 0.8616], ["Y", 0.5369, 0.0983, 0.3986], ["O", 0.6463, 0.6367, 0.887], ["N", 0.3339, 0.3163, 0.8849], ["Y", 0.0629, 0.504, 0.6014], ["N", 0.4494, 0.6592, 0.2901], ["Y", 0.659, 0.8331, 0.4864], ["Y", 0.2548, 0.1871, 0.4146], ["Y", 0.4364, 0.8715, 0.8754], ["Y", 0.6469, 0.9402, 0.7626], ["Y", 0.895, 0.4429, 0.3849], ["O", 0.2013, 0.4222, 0.7922], ["N", 0.4489, 0.1366, 0.6933], ["Y", 0.7011, 0.8111, 0.2927], ["Y", 0.3081, 0.6146, 0.7265], ["O", 0.3296, 0.6426, 0.8767], ["O", 0.7305, 0.1335, 0.7084], ["N", 0.7018, 0.828, 0.3838], ["Y", 0.5643, 0.4717, 0.4657], ["N", 0.4176, 0.8969, 0.3404], ["Y", 0.1145, 0.1961, 0.8483], ["N", 0.3492, 0.2922, 0.2748], ["O", 0.4002, 0.505, 0.6747], ["Y", 0.0802, 0.1832, 0.6053], ["Y", 0.423, 0.1902, 0.8495], ["O", 0.913, 0.8671, 0.2462], ["Y", 0.8383, 0.7266, 0.3985], ["O", 0.4599, 0.6006, 0.4926], ["Y", 0.8728, 0.0714, 0.3883], ["Y", 0.4703, 0.5955, 0.5858], ["O", 0.5353, 0.4227, 0.5577], ["O", 0.8607, 0.0449, 0.4812], ["N", 0.7529, 0.5061, 0.6931], ["N", 0.9009, 0.0916, 0.7986], ["O", 0.8868, 0.3893, 0.797], ["O", 0.0108, 0.6673, 0.4061], ["La", 0.0631, 0.1358, 0.2686], ["O", 0.5255, 0.0178, 0.2377], ["O", 0.8898, 0.4654, 0.2964], ["Y", 0.4258, 0.5206, 0.8379], ["La", 0.782, 0.529, 0.8487], ["O", 0.0314, 0.315, 0.2664], ["Y", 0.9408, 0.6671, 0.26], ["N", 0.5118, 0.3993, 0.7781], ["Y", 0.3926, 0.1044, 0.2796], ["O", 0.9836, 0.9546, 0.5909], ["La", 0.9908, 0.6319, 0.7173], ["O", 0.8939, 0.7829, 0.8071], ["Y", 0.9687, 0.2764, 0.7349], ["Y", 0.7687, 0.8963, 0.6208], ["Y", 0.7847, 0.1888, 0.8599], ["O", 0.2345, 0.5708, 0.3931], ["N", 0.0899, 0.4927, 0.6889], ["O", 0.1563, 0.8741, 0.5205], ["O", 0.0395, 0.9373, 0.4093], ["O", 0.7654, 0.8612, 0.709], ["O", 0.5919, 0.244, 0.313], ["N", 0.21, 0.6307, 0.5337], ["O", 0.2028, 0.7192, 0.782], ["O", 0.7761, 0.2058, 0.3749], ["Y", 0.7975, 0.2337, 0.2816], ["Y", 0.3894, 0.1957, 0.5467], ["O", 0.9759, 0.407, 0.4619], ["O", 0.0823, 0.1773, 0.6962], ["O", 0.0058, 0.6456, 0.8777], ["N", 0.6584, 0.2972, 0.8827], ["Y", 0.7531, 0.5285, 0.6038], ["O", 0.0104, 0.3184, 0.8932], ["La", 0.9995, 0.6348, 0.5012], ["N", 0.097, 0.2092, 0.3627], ["Y", 0.156, 0.9126, 0.6126], ["O", 0.6688, 0.665, 0.6248], ["N", 0.1601, 0.8163, 0.2801], ["O", 0.5181, 0.6957, 0.7744], ["Y", 0.0083, 0.9521, 0.4977], ["O", 0.4411, 0.8546, 0.7019], ["O", 0.3983, 0.0125, 0.5831], ["O", 0.3186, 0.9775, 0.8899], ["Y", 0.1179, 0.5407, 0.8457], ["N", 0.8008, 0.7177, 0.4896], ["N", 0.2093, 0.0747, 0.7933], ["O", 0.198, 0.1737, 0.5046], ["O", 0.5099, 0.039, 0.8013], ["La", 0.6469, 0.2904, 0.7406], ["O", 0.8466, 0.1228, 0.6018], ["Y", 0.5672, 0.4303, 0.3301], ["Y", 0.8638, 0.2323, 0.524], ["O", 0.0846, 0.342, 0.5522], ["N", 0.6611, 0.9575, 0.8683], ["Y", 0.8027, 0.8763, 0.8691], ["O", 0.7551, 0.6436, 0.3083], ["N", 0.5627, 0.8381, 0.5766], ["Y", 0.3823, 0.8512, 0.5265], ["Y", 0.3203, 0.9506, 0.747], ["Y", 0.2475, 0.4266, 0.3334], ["Y", 0.5507, 0.0252, 0.6447], ["O", 0.2632, 0.166, 0.6212], ["H", 0.3727, 0.3327, 0.2361], ["H", 0.4443, 0.5952, 0.2586], ["H", 0.5427, 0.032, 0.1992], ["H", 0.9062, 0.8771, 0.2074], ["H", 0.3291, 0.3241, 0.9258], ["H", 0.0288, 0.3282, 0.9318], ["H", 0.6327, 0.2885, 0.9231], ["H", 0.6182, 0.6135, 0.9245]]}, "structure_after_r2scan": {"lattice_angstrom": [[11.0, 0.0, 0.0], [-5.5, 9.526, 0.0], [0.0, 0.0, 24.621]], "sites_fractional": [["Mo", 0.0977, 0.6119, 0.0731], ["S", 0.7649, 0.2781, 0.0099], ["S", 0.7641, 0.2763, 0.1369], ["Mo", 0.2653, 0.9442, 0.0716], ["S", 0.929, 0.6094, 0.0099], ["S", 0.9312, 0.613, 0.1375], ["Mo", 0.0954, 0.1094, 0.0722], ["S", 0.7654, 0.7785, 0.0079], ["S", 0.762, 0.778, 0.1348], ["Mo", 0.263, 0.4447, 0.0731], ["S", 0.9306, 0.1126, 0.0081], ["S", 0.9282, 0.1085, 0.1356], ["Mo", 0.4317, 0.7775, 0.0711], ["S", 0.0977, 0.4459, 0.0103], ["S", 0.0973, 0.4451, 0.1369], ["Mo", 0.4301, 0.2792, 0.0728], ["S", 0.0984, 0.9434, 0.0085], ["S", 0.1003, 0.9452, 0.1348], ["Mo", 0.597, 0.6108, 0.0719], ["S", 0.2614, 0.2766, 0.0105], ["S", 0.2609, 0.2767, 0.1364], ["Mo", 0.7627, 0.9442, 0.0707], ["S", 0.4299, 0.6088, 0.008], ["S", 0.4311, 0.6118, 0.1357], ["Mo", 0.597, 0.1095, 0.0726], ["S", 0.2634, 0.777, 0.0079], ["S", 0.2675, 0.7792, 0.1356], ["Mo", 0.7634, 0.4442, 0.0739], ["S", 0.4317, 0.1134, 0.0087], ["S", 0.4279, 0.1117, 0.1351], ["Mo", 0.9312, 0.7782, 0.0725], ["S", 0.5981, 0.4437, 0.0092], ["S", 0.5963, 0.4456, 0.1366], ["Mo", 0.9311, 0.2778, 0.0735], ["S", 0.5971, 0.9454, 0.0071], ["S", 0.5974, 0.9401, 0.1348], ["Y", 0.2327, 0.8236, 0.3664], ["O", 0.8343, 0.0489, 0.2989], ["O", 0.4872, 0.2343, 0.4619], ["Y", 0.0031, 0.98, 0.745], ["Y", 0.4034, 0.8257, 0.256], ["N", 0.5204, 0.9215, 0.4512], ["O", 0.0226, 0.0081, 0.8966], ["O", 0.3238, 0.056, 0.3685], ["N", 0.4339, 0.4302, 0.3914], ["O", 0.1327, 0.8953, 0.7031], ["O", 0.8636, 0.4268, 0.5617], ["Y", 0.2292, 0.4986, 0.476], ["O", 0.7379, 0.4939, 0.4054], ["Y", 0.4908, 0.7691, 0.3836], ["Y", 0.3384, 0.2706, 0.7126], ["O", 0.0145, 0.6878, 0.6146], ["Y", 0.6337, 0.6246, 0.7148], ["Y", 0.1171, 0.8933, 0.8623], ["Y", 0.5517, 0.1112, 0.4018], ["O", 0.6577, 0.6542, 0.8845], ["N", 0.3397, 0.332, 0.8881], ["Y", 0.0804, 0.5229, 0.6011], ["N", 0.4831, 0.6759, 0.2845], ["Y", 0.6708, 0.8457, 0.4873], ["Y", 0.2618, 0.1901, 0.4119], ["Y", 0.4534, 0.8825, 0.8737], ["Y", 0.6653, 0.9562, 0.7551], ["Y", 0.9108, 0.4504, 0.3858], ["O", 0.2104, 0.4326, 0.7926], ["N", 0.4646, 0.1518, 0.6978], ["Y", 0.7298, 0.8217, 0.2925], ["Y", 0.324, 0.6323, 0.7258], ["O", 0.341, 0.653, 0.8783], ["O", 0.748, 0.1549, 0.7073], ["N", 0.7213, 0.838, 0.384], ["Y", 0.5812, 0.4821, 0.4659], ["N", 0.4628, 0.9197, 0.3336], ["Y", 0.121, 0.209, 0.8489], ["N", 0.3683, 0.306, 0.2741], ["O", 0.4167, 0.5231, 0.6755], ["Y", 0.0953, 0.204, 0.6105], ["Y", 0.4306, 0.2136, 0.8511], ["O", 0.9401, 0.8772, 0.2455], ["Y", 0.8631, 0.7479, 0.4003], ["O", 0.4778, 0.6104, 0.4925], ["Y", 0.8957, 0.0819, 0.3896], ["Y", 0.4842, 0.6077, 0.5853], ["O", 0.551, 0.4357, 0.5579], ["O", 0.8685, 0.0591, 0.4834], ["N", 0.7671, 0.5236, 0.6941], ["N", 0.8909, 0.0891, 0.8034], ["O", 0.912, 0.4232, 0.7933], ["O", 0.0295, 0.6839, 0.4039], ["La", 0.0666, 0.1618, 0.2635], ["O", 0.5577, 0.0663, 0.2363], ["O", 0.8873, 0.4617, 0.2972], ["Y", 0.4368, 0.5349, 0.8369], ["La", 0.7987, 0.55, 0.8469], ["O", 0.9779, 0.287, 0.2393], ["Y", 0.9647, 0.6698, 0.263], ["N", 0.5192, 0.4122, 0.7795], ["Y", 0.3958, 0.1091, 0.2855], ["O", 0.0025, 0.9763, 0.594], ["La", 0.0072, 0.6467, 0.7181], ["O", 0.9122, 0.7992, 0.8073], ["Y", 0.9863, 0.3003, 0.7354], ["Y", 0.784, 0.912, 0.6187], ["Y", 0.7798, 0.189, 0.8599], ["O", 0.2615, 0.6049, 0.3899], ["N", 0.1066, 0.508, 0.6888], ["O", 0.1701, 0.8952, 0.5223], ["O", 0.034, 0.9759, 0.4122], ["O", 0.7839, 0.8762, 0.7068], ["O", 0.5919, 0.2463, 0.3213], ["N", 0.2278, 0.6497, 0.5338], ["O", 0.2241, 0.7351, 0.7831], ["O", 0.7874, 0.2139, 0.3792], ["Y", 0.7815, 0.221, 0.2844], ["Y", 0.3983, 0.2106, 0.5457], ["O", 0.9991, 0.4246, 0.4619], ["O", 0.0957, 0.1924, 0.7012], ["O", 0.0214, 0.6635, 0.8791], ["N", 0.6684, 0.3172, 0.8789], ["Y", 0.7691, 0.5453, 0.6039], ["O", 0.0114, 0.3285, 0.8901], ["La", 0.0147, 0.6546, 0.5016], ["N", 0.116, 0.2423, 0.3555], ["Y", 0.1725, 0.9309, 0.6146], ["O", 0.6823, 0.6801, 0.6245], ["N", 0.193, 0.8056, 0.2779], ["O", 0.5358, 0.7174, 0.7765], ["Y", 0.0213, 0.9739, 0.501], ["O", 0.4559, 0.8724, 0.7009], ["O", 0.4132, 0.0325, 0.5844], ["O", 0.3357, 0.9896, 0.8854], ["Y", 0.1295, 0.5552, 0.8454], ["N", 0.8243, 0.7364, 0.4918], ["N", 0.2211, 0.093, 0.7964], ["O", 0.2153, 0.1933, 0.5006], ["O", 0.5473, 0.0424, 0.8045], ["La", 0.6643, 0.3117, 0.7431], ["O", 0.8655, 0.1418, 0.6027], ["Y", 0.5993, 0.4461, 0.331], ["Y", 0.8864, 0.2514, 0.5244], ["O", 0.1071, 0.3613, 0.5537], ["N", 0.6769, 0.9813, 0.8987], ["Y", 0.8121, 0.899, 0.8682], ["O", 0.7869, 0.66, 0.3101], ["N", 0.5779, 0.8529, 0.5742], ["Y", 0.3966, 0.8691, 0.5274], ["Y", 0.3389, 0.9656, 0.7504], ["Y", 0.2935, 0.4528, 0.3351], ["Y", 0.5658, 0.0494, 0.645], ["O", 0.278, 0.1826, 0.6226], ["H", 0.3959, 0.3434, 0.2349], ["H", 0.4733, 0.6057, 0.2547], ["H", 0.5719, 0.0935, 0.1986], ["H", 0.9617, 0.8994, 0.2076], ["H", 0.3418, 0.3666, 0.9266], ["H", 0.0285, 0.3435, 0.9287], ["H", 0.6358, 0.2789, 0.9175], ["H", 0.63, 0.6381, 0.9222]]}, "definitions": "The barrier for holes is the channel's valence edge less the insulator's, and that for electrons is the insulator's conduction edge less the channel's. By our own rule, the glass's valence edge passes over one filled level for every 20 anions, which in oxides usually puts it 0.2 to 0.7 eV under the highest, and with nitrogen can put it further. Its conduction edge passes over up to as many empty levels that are spread over fewer than ten atoms.", "notes_on_the_results": {"why_null": "Most of this design's stacks have no gap, so charge can cross their interfaces and pin the line-up. The mean barriers are left null, as are those of each stack with no gap."}, "run_times": ["r²SCAN and HSE06 on the channel in our DFT code, 2 runs (3 to 12 atoms): 8 to 30 s each on 16 vCPUs (AMD EPYC, Intel Xeon).", "melt, quench and vibrations of the glass with PET-MAD, 6 runs (99 atoms): 1,767 to 1,987 s each on 4 vCPUs (AMD EPYC).", "r²SCAN relaxation of the glass in our DFT code, 6 runs (99 atoms): 132 to 660 s each on 16 vCPUs (AMD EPYC, Intel Xeon).", "levels of the glass in our DFT code, once with HSE06 and twice with dielectric-dependent PBE0, 6 runs (99 atoms): 228 to 455 s each on 16 vCPUs (AMD EPYC).", "melt and quench of the film with PET-MAD, 16 runs (122 atoms): 691 to 2,136 s each on 4 vCPUs (AMD EPYC, Intel Xeon).", "relaxation of the sheet on the film with PET-MAD and D3, 16 runs (158 atoms): 229 to 1,014 s each on 4 vCPUs (AMD EPYC, Intel Xeon).", "r²SCAN+rVV10 relaxation of the stack in our DFT code, 16 runs (158 atoms): 66 to 253 s each on 16 vCPUs (AMD EPYC, Intel Xeon)."]}